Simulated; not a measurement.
{"formula": "C12H11N3O5", "space_group": "P2_1", "property": "Bader charges", "method": {"name": "r²SCAN+rVV10, with Bader's analysis of the density", "program": "our DFT code", "known_error": "In our tests on over 100 crystals, our DFT code's and VASP's mean charges of an element differed by 0.01 e in the median, and by about 0.3 e at most, in perchlorates, where our DFT code's match a calculation with all the electrons."}, "notes": ["Sites are numbered by element in the order of the structure's list, and are given only where an element's atoms differ by 0.05 e or more.", "A Bader charge is not an oxidation state: in a salt it's usually smaller, and in an alloy it also counts how the atoms share the space.", "Our own script averages the atoms' charges, and gives any maximum of the density on a bond between two like atoms of a non-metal or metalloid to those atoms.", "The remaining notes are on the crystal's structure and ground state.", "In a crystal of molecules, the gap in r²SCAN+rVV10 was typically 35 to 45% narrower than by G₀W₀ in our tests."], "values": {"mean_charges_e": {"C": 0.35, "H": 0.27, "O": -0.95, "N": -0.8}, "charges_of_unlike_sites_e": {"C1": 1.71, "C2": -0.02, "C3": 0.49, "C4": -0.02, "C5": 0.01, "C6": 0.02, "C7": 0.71, "C8": 0.49, "C9": 0.0, "C10": 0.56, "C11": 0.28, "C12": 0.01, "H1": 0.11, "H2": 0.13, "H3": 0.56, "H4": 0.12, "H5": 0.09, "H6": 0.64, "H7": 0.11, "H8": 0.11, "H9": 0.49, "H10": 0.11, "H11": 0.48, "O1": -1.26, "O2": -1.25, "O3": -1.22, "O4": -0.52, "O5": -0.51, "N1": -1.4, "N2": -1.31, "N3": 0.31}, "mean_basin_volumes_Å3": {"C": 9.6, "H": 4.8, "O": 16.2, "N": 12.0}}, "structure": {"cell": {"a": 10.89, "b": 4.506, "c": 11.806, "beta": 97.84}, "sites": [["C", "2a", 0.0607, 0, 0.2697], ["C", "2a", 0.1283, 0.3228, 0.4384], ["C", "2a", 0.14, 0.9056, 0.9116], ["C", "2a", 0.1472, 0.2199, 0.3316], ["C", "2a", 0.2095, 0.5233, 0.499], ["C", "2a", 0.2143, 0.6911, 0.9667], ["C", "2a", 0.25, 0.3201, 0.2802], ["C", "2a", 0.2589, 0.9184, 0.7609], ["C", "2a", 0.3101, 0.6258, 0.451], ["C", "2a", 0.3156, 0.5801, 0.9162], ["C", "2a", 0.3295, 0.5303, 0.3422], ["C", "2a", 0.3362, 0.7014, 0.8099], ["H", "2a", 0.0485, 0.2429, 0.4751], ["H", "2a", 0.0605, 0.997, 0.9453], ["H", "2a", 0.1048, 0.1823, 0.7672], ["H", "2a", 0.1952, 0.6058, 0.0481], ["H", "2a", 0.1917, 0.5972, 0.5822], ["H", "2a", 0.1933, 0.0537, 0.1624], ["H", "2a", 0.2715, 1.0251, 0.681], ["H", "2a", 0.3746, 0.7849, 0.4945], ["H", "2a", 0.373, 0.2885, 0.044], ["H", "2a", 0.4118, 0.6217, 0.7673], ["H", "2a", 0.4535, 0.2704, 0.9253], ["O", "2a", 0.0328, 0.421, 0.6874], ["O", "2a", 0.0874, 0.9031, 0.1738], ["O", "2a", 0.2695, 0.2095, 0.1808], ["O", "2a", 0.4329, 0.6432, 0.1906], ["O", "2a", 0.4841, 0.2769, 0.6397], ["N", "2a", 0.1625, 0.016, 0.8106], ["N", "2a", 0.3898, 0.3691, 0.9676], ["N", "2a", 0.4323, 0.656, 0.2951]], "relaxed_in": "r²SCAN+rVV10", "starting_structure": "a measured one from the Crystallography Open Database"}, "ground_state": {"method": "r²SCAN+rVV10", "program": "our DFT code", "energy_above_hull_meV_per_atom": 290, "magnetic_order": "none"}, "run_times": {"this_property": ["Our DFT code, r²SCAN+rVV10 single point with Bader charges (62 atoms, 72 k-points): 39 s on 16 vCPUs (AMD EPYC)."]}}